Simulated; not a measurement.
{"layers_of": "SiH3", "formula": "SiH3", "series": "Only the coverage changes.", "face": "CoSi(100)", "about": "Part of a network of reactions for the thermal atomic layer deposition of CoSi on itself. The slab was cut from the crystal at rev-vdW-DF2's lattice (a = 4.419 Å), and is 7.5 Å thick, with its lowest 50% of atoms held and Co and Si outermost. In rev-vdW-DF2 it had the lowest surface energy, by only 1 to 3%, of 29 endings of 6 low-index faces that aren't polar, each in its smallest cell, at chemical potentials midway between those of the film's equilibria with its two neighbouring solids. In rev-vdW-DF2's tests of this slab with Cl, CO and an adatom, a finer k-mesh than the energies' moved an energy of adsorption by up to 0.008 eV (0.5%), a wider cell (where the site was the same) by 0.005 eV (0.3%), and more held layers by 0.01 eV (0.7%), where the percentages are of those energies' mean size. The clean slab has no moment in rev-vdW-DF2, but r²SCAN+rVV10 has a magnetic state that is 20 meV an atom lower, which isn't used.", "method": "Plane-wave PAW DFT in our DFT code. rev-vdW-DF2 made the structures and vibrations, from starts that learned potentials proposed, and r²SCAN+rVV10, optB88-vdW and RPBE are single points on those structures. optB88-vdW is close kin to rev-vdW-DF2, so their agreement shows little. RPBE has no dispersion, so it binds large fragments too weakly, to the slab and to each other. A star marks what is adsorbed. Energies are electronic, with no zero-point energy unless they say so. PET-MAD ran with D3 dispersion. The slab is Co48Si48, with its lowest 48 atoms held, in a cell of 1.17 nm² by 25 Å, with a dipole correction. Its k-mesh is 2×2 shifted for structures and 3×3 for energies, which are extrapolated from a Gaussian smearing of 0.2 eV. Each energy had a search for lower electronic states. rev-vdW-DF2's also tested for a magnet, and the other methods have spin only where it found one. Each layer is the lowest that was found with every copy whole and touching the slab, and with no atom of the slab over about 1.8 Å from its site. It has to repeat with the cell, so an order that doesn't fit is missed. Copies may not come within bonding distance, of about 1.25 single bonds, except by metal, Si or B atoms, or as bare P. Nothing here tests a layer against breaking up, or against a compound of the film.", "known_errors": ["Against 9 binding energies of H, O and small molecules on Ru, Rh and Ir, derived from measurements, the mean absolute error was 0.33 eV (29% of the mean size) in rev-vdW-DF2, 0.49 (43%) in r²SCAN+rVV10, 0.33 (29%) in optB88-vdW and 0.29 (25%) in RPBE. In rev-vdW-DF2, all of them were too strong. RPBE's error is mostly that of NH₃ and two alkanes, which it binds too weakly or not at all. In rev-vdW-DF2, 7 differences between them of over 0.2 eV (0.61 on average) were 25% off, and 100% had the right sign. So rev-vdW-DF2 missed our pass mark (0.2 eV and 25%, with differences under 50% off and 85% right in sign). Trends between faces are barely tested. No measured case had a halogen, a precursor or a large ligand, or was on Mo or a compound.", "Against the 7 densest layers seen in vacuum on Ru and Rh, the mean absolute error was 0.10 of a layer (17% of the mean size) in rev-vdW-DF2, 0.14 (23%) in r²SCAN+rVV10, 0.10 (17%) in optB88-vdW and 0.08 (14%) in RPBE. Ours end where one more molecule binds by under 30 kT, partly at assumed temperatures, and Cl's and Br's were 56% and 31% too dense in rev-vdW-DF2, though slow sticking may limit the measured ones. Against 2 measured falls of binding with coverage on Ru, the mean absolute error was 0.18 eV (41% of the mean size) in rev-vdW-DF2, 0.15 (34%) in r²SCAN+rVV10, 0.18 (40%) in optB88-vdW and 0.07 (16%) in RPBE. So rev-vdW-DF2 met our pass mark (20% in the layers, and 0.2 eV and 50% in the falls). No measured case was of a large ligand, or on Mo or a compound.", "For 42 random fragments and faces, a search twice as long from another seed differed by 0.010 eV a copy on average over 216 counts (4% of their mean change with coverage), and 0.24 at worst, where no atom of the slab had moved by over 0.8 Å. Where one had, it was 0.037 eV a copy on average over 69 counts (11% of their mean change with coverage), and 0.23 at worst.", "In 54 random cases with no spin in the narrower cells, VASP's r²SCAN+rVV10 gave the changes in a copy's mean energy with coverage within 0.011 eV of this program's on average (2.4% of their mean size), and 0.05 eV at worst."], "search": "At each count the learned potential PET-MAD began 64 to 96 relaxations, of ordered and random arrangements and of changes to the lowest. Another learned potential also ranked the lowest, with short anneals. DFT relaxed up to 4 of each count, and a lower one may exist.", "reaction": "SiH4(g) → SiH3* + 0.5 H2(g)", "how_to_read": "A further copy's energy is the mean for those added since the row before. Structures have z from the clean slab's highest atom, and leave out H. Distances between copies leave out H. Only the last listed copy vibrates, with everything else still, and it needn't be a typical one.", "clean_face_in_rev-vdW-DF2": {"sides_Å": [[12.5, 0.0], [-3.12, 9.37]], "repeats_of_its_smallest_cell": 6, "work_function_eV": 4.79, "highest_atoms_Å": "Si 7.82 3.70 -2.17; Si 10.94 0.57 -2.17; Si 1.57 3.70 -2.17; Si 4.69 0.57 -2.17; Si 4.69 6.82 -2.17; Si -1.56 6.82 -2.17; Co 5.61 4.66 -2.16; Co 8.74 1.54 -2.16; Co -0.64 4.66 -2.16; Co 2.48 1.54 -2.16; Co 2.48 7.79 -2.16; Co 8.73 7.79 -2.16; Co 4.73 2.49 -0.87; Co 4.74 8.74 -0.87; Co 10.98 2.49 -0.86; Co -1.52 8.74 -0.87; Co 1.61 5.62 -0.87; Co 7.86 5.61 -0.87; Si 6.86 1.55 -0.64; Si 6.86 7.79 -0.64; Si 0.61 1.55 -0.64; Si 0.61 7.80 -0.64; Si 3.73 4.67 -0.64; Si 9.98 4.67 -0.64; Si 6.35 4.07 0.00; Si 9.47 0.95 0.00; Si 0.10 4.08 0.00; Si 3.22 0.95 0.00; Si 3.22 7.20 0.00; Si 9.47 7.20 0.00; Co 8.46 3.07 -0.07; Co 8.46 9.32 -0.07; Co 2.21 3.08 -0.07; Co 2.21 9.33 -0.07; Co 5.34 6.20 -0.07; Co -0.91 6.20 -0.07"}, "layers": [{"copies": 1, "per_nm²": 0.9, "each_further_copy_eV": {"rev-vdW-DF2": -1.21, "r²SCAN+rVV10": -1.45, "optB88-vdW": -1.03, "RPBE": -0.65, "range": "0.80 eV, 74% of their mean size (0.42 eV without RPBE)", "signs": "agree"}, "in_rev-vdW-DF2": {"copies_by_their_bonds": {"H to 1 Co; Si to 2 Co and 2 Si": 1}, "bonds_to_the_slab_Å": {"H–Co": "1.58", "Si–Co": "2.27 to 2.38", "Si–Si": "2.77 to 2.83"}, "mean_bader_charge_e": 0.06, "work_function_eV": 4.77, "largest_move_of_a_slab_atom_Å": 0.13, "the_last_copy's_wavenumbers_cm-1": "129 182 304 423 496 604 617 927 961 1645 2030 2100", "structure_Å": "Si -2.20 9.24 1.46"}}, {"copies": 2, "per_nm²": 1.7, "each_further_copy_eV": {"rev-vdW-DF2": -1.29, "r²SCAN+rVV10": -1.53, "optB88-vdW": -1.11, "RPBE": -0.72, "range": "0.81 eV, 70% of their mean size (0.42 eV without RPBE)", "signs": "agree"}, "mean_of_all_copies_eV": {"rev-vdW-DF2": -1.25, "r²SCAN+rVV10": -1.49, "optB88-vdW": -1.07, "RPBE": -0.69}, "in_rev-vdW-DF2": {"copies_by_their_bonds": {"H to 1 Co; Si to 2 Co and 2 Si": 2}, "bonds_to_the_slab_Å": {"H–Co": "1.57", "Si–Co": "2.27 to 2.37", "Si–Si": "2.78 to 2.83"}, "to_the_nearest_other_copy_Å": "6.25", "mean_bader_charge_e": 0.07, "work_function_eV": 4.75, "largest_move_of_a_slab_atom_Å": 0.14, "the_last_copy's_wavenumbers_cm-1": "126 186 307 429 499 596 615 896 930 1664 2028 2100", "structure_Å": "Si 0.93 -0.13 1.47; Si 7.18 -0.12 1.47"}}, {"copies": 4, "per_nm²": 3.4, "each_further_copy_eV": {"rev-vdW-DF2": -1.28, "r²SCAN+rVV10": -1.5, "optB88-vdW": -1.09, "RPBE": -0.65, "range": "0.85 eV, 75% of their mean size (0.41 eV without RPBE)", "signs": "agree"}, "mean_of_all_copies_eV": {"rev-vdW-DF2": -1.26, "r²SCAN+rVV10": -1.5, "optB88-vdW": -1.08, "RPBE": -0.67}, "in_rev-vdW-DF2": {"copies_by_their_bonds": {"H to 1 Co; Si to 2 Co and 3 Si": 2, "H to 1 Co; Si to 2 Co and 2 Si": 2}, "bonds_to_the_slab_Å": {"H–Co": "1.57 to 1.58", "Si–Co": "2.26 to 2.41", "Si–Si": "2.70 to 2.92"}, "to_the_nearest_other_copy_Å": "4.58", "mean_bader_charge_e": 0.07, "work_function_eV": 4.7, "largest_move_of_a_slab_atom_Å": 0.17, "the_last_copy_is_bonded": "H to 1 Co; Si to 2 Co and 2 Si", "the_last_copy's_wavenumbers_cm-1": "143 185 308 436 514 606 627 939 950 1662 2085 2089", "structure_Å": "Si 10.28 3.09 1.46; Si 4.03 3.09 1.46; Si -2.24 9.10 1.49; Si 4.00 9.10 1.49"}}, {"copies": 5, "per_nm²": 4.3, "each_further_copy_eV": {"rev-vdW-DF2": -1.14, "r²SCAN+rVV10": -1.33, "optB88-vdW": -0.97, "RPBE": -0.45, "range": "0.88 eV, 90% of their mean size (0.36 eV without RPBE)", "signs": "agree"}, "mean_of_all_copies_eV": {"rev-vdW-DF2": -1.24, "r²SCAN+rVV10": -1.46, "optB88-vdW": -1.06, "RPBE": -0.63}, "in_rev-vdW-DF2": {"copies_by_their_bonds": {"H to 1 Co; Si to 2 Co and 2 Si": 4, "H to 1 Co; Si to 2 Co and 3 Si": 1}, "bonds_to_the_slab_Å": {"H–Co": "1.57 to 1.58", "Si–Co": "2.25 to 2.42", "Si–Si": "2.66 to 2.88"}, "to_the_nearest_other_copy_Å": "4.33 to 4.54", "mean_bader_charge_e": 0.07, "work_function_eV": 4.65, "largest_move_of_a_slab_atom_Å": 0.19, "the_last_copy_is_bonded": "H to 1 Co; Si to 2 Co and 2 Si", "the_last_copy's_wavenumbers_cm-1": "150 186 311 428 531 585 627 880 949 1685 2103 2111", "structure_Å": "Si 3.97 2.90 1.50; Si 5.09 7.91 1.51; Si 0.87 6.22 1.44; Si -2.29 9.18 1.48; Si 10.25 2.95 1.50"}}, {"copies": 6, "per_nm²": 5.1, "each_further_copy_eV": {"rev-vdW-DF2": -1.14, "r²SCAN+rVV10": -1.37, "optB88-vdW": -0.94, "RPBE": -0.36, "range": "1.01 eV, 106% of their mean size (0.43 eV without RPBE)", "signs": "agree"}, "mean_of_all_copies_eV": {"rev-vdW-DF2": -1.22, "r²SCAN+rVV10": -1.45, "optB88-vdW": -1.04, "RPBE": -0.58}, "in_rev-vdW-DF2": {"copies_by_their_bonds": {"H to 1 Co; Si to 2 Co and 2 Si": 6}, "bonds_to_the_slab_Å": {"H–Co": "1.58", "Si–Co": "2.27 to 2.40", "Si–Si": "2.72 to 2.83"}, "to_the_nearest_other_copy_Å": "4.42", "mean_bader_charge_e": 0.07, "work_function_eV": 4.66, "largest_move_of_a_slab_atom_Å": 0.13, "the_last_copy's_wavenumbers_cm-1": "156 186 306 462 530 627 632 943 993 1669 2103 2105", "structure_Å": "Si 3.95 9.20 1.48; Si 3.96 2.95 1.48; Si 0.83 6.08 1.48; Si -2.29 9.20 1.48; Si 7.08 6.08 1.48; Si -2.30 2.96 1.48"}}, {"copies": 7, "per_nm²": 6.0, "each_further_copy_eV": {"rev-vdW-DF2": 0.23, "r²SCAN+rVV10": 0.28, "optB88-vdW": 0.16, "RPBE": 0.84, "range": "0.68 eV, 180% of their mean size (0.12 eV without RPBE)", "signs": "agree"}, "mean_of_all_copies_eV": {"rev-vdW-DF2": -1.01, "r²SCAN+rVV10": -1.2, "optB88-vdW": -0.87, "RPBE": -0.38}, "in_rev-vdW-DF2": {"copies_by_their_bonds": {"H to 1 Co; Si to 2 Co and 2 Si": 5, "H to 1 Co; Si to 1 Co": 1, "Si to 1 Si": 1}, "bonds_to_the_slab_Å": {"H–Co": "1.54 to 1.59", "Si–Co": "2.20 to 2.42", "Si–Si": "2.40 to 2.88"}, "to_the_nearest_other_copy_Å": "3.08 to 4.14", "contacts_of_bonding_length_between_copies": {"H–Si": 1}, "mean_bader_charge_e": 0.08, "work_function_eV": 4.64, "largest_move_of_a_slab_atom_Å": 0.28, "the_last_copy_is_bonded": "Si to 1 Si", "the_last_copy's_wavenumbers_cm-1": "113 159 267 287 499 535 845 899 928 2101 2125 2167", "structure_Å": "Si 3.94 8.98 1.37; Si -2.26 9.17 1.46; Si 3.99 2.96 1.48; Si 8.04 2.42 2.17; Si 7.08 6.19 1.46; Si 0.80 6.23 1.47; Si -0.59 3.33 2.45"}}, {"copies": 8, "per_nm²": 6.8, "each_further_copy_eV": {"rev-vdW-DF2": 0.2, "r²SCAN+rVV10": 0.3, "optB88-vdW": 0.2, "RPBE": 0.82, "range": "0.62 eV, 163% of their mean size (0.10 eV without RPBE)", "signs": "agree"}, "mean_of_all_copies_eV": {"rev-vdW-DF2": -0.86, "r²SCAN+rVV10": -1.01, "optB88-vdW": -0.73, "RPBE": -0.23}, "in_rev-vdW-DF2": {"copies_by_their_bonds": {"H to 1 Co; Si to 2 Co and 2 Si": 3, "H to 1 Co; Si to 1 Co and 1 Si": 2, "H to 1 Co; Si to 2 Co and 3 Si": 1, "Si to 1 Si": 1, "Si to 1 Co and 1 Si": 1}, "bonds_to_the_slab_Å": {"H–Co": "1.51 to 1.59", "Si–Co": "2.27 to 2.38", "Si–Si": "2.41 to 2.93"}, "to_the_nearest_other_copy_Å": "2.47 to 3.71", "contacts_of_bonding_length_between_copies": {"Si–Si": 1}, "mean_bader_charge_e": 0.06, "work_function_eV": 4.8, "largest_move_of_a_slab_atom_Å": 0.39, "the_last_copy_is_bonded": "Si to 1 Co and 1 Si", "the_last_copy's_wavenumbers_cm-1": "138 178 265 346 555 571 864 896 948 2078 2099 2109", "structure_Å": "Si 3.88 9.04 1.49; Si 3.96 2.94 1.49; Si 0.87 6.24 1.45; Si -1.96 9.06 1.45; Si 6.41 5.68 1.99; Si 7.80 3.64 2.14; Si -0.56 3.48 2.48; Si 10.50 -0.41 2.35"}}, {"copies": 9, "per_nm²": 7.7, "each_further_copy_eV": {"rev-vdW-DF2": 0.88, "r²SCAN+rVV10": 0.84, "optB88-vdW": 0.93, "RPBE": 1.65, "range": "0.81 eV, 75% of their mean size (0.09 eV without RPBE)", "signs": "agree"}, "mean_of_all_copies_eV": {"rev-vdW-DF2": -0.67, "r²SCAN+rVV10": -0.81, "optB88-vdW": -0.55, "RPBE": -0.02}, "in_rev-vdW-DF2": {"copies_by_their_bonds": {"H to 1 Co; Si to 1 Co and 1 Si": 2, "Si to 1 Si": 2, "H to 1 Co; Si to 2 Co and 1 Si": 1, "H to 1 Si; Si to 1 Co and 1 Si": 1, "H to 1 Co; Si to 2 Co and 2 Si": 1, "H to 1 Si; Si to 2 Co and 3 Si": 1, "H to 1 Co; Si to 2 Co and 3 Si": 1}, "bonds_to_the_slab_Å": {"H–Co": "1.51 to 1.58", "H–Si": "1.57 to 1.78", "Si–Co": "2.23 to 2.40", "Si–Si": "2.42 to 2.86"}, "to_the_nearest_other_copy_Å": "2.50 to 3.67", "contacts_of_bonding_length_between_copies": {"Si–Si": 2}, "mean_bader_charge_e": -0.01, "work_function_eV": 4.86, "largest_move_of_a_slab_atom_Å": 0.36, "the_last_copy_is_bonded": "H to 1 Co; Si to 1 Co and 1 Si", "the_last_copy's_wavenumbers_cm-1": "172 229 284 352 434 542 686 770 921 1896 2084 2112", "structure_Å": "Si 6.21 5.39 2.05; Si 3.91 8.96 1.51; Si 9.54 6.50 2.71; Si 10.72 -0.14 2.08; Si 3.87 2.96 1.48; Si -0.47 3.47 2.52; Si 1.03 0.06 1.40; Si 0.94 6.24 1.41; Si 7.39 3.19 2.08"}}, {"copies": 10, "per_nm²": 8.5, "each_further_copy_eV": {"rev-vdW-DF2": 0.93, "r²SCAN+rVV10": 1.0, "optB88-vdW": 0.96, "RPBE": 1.76, "range": "0.83 eV, 71% of their mean size (0.07 eV without RPBE)", "signs": "agree"}, "mean_of_all_copies_eV": {"rev-vdW-DF2": -0.51, "r²SCAN+rVV10": -0.63, "optB88-vdW": -0.4, "RPBE": 0.16}, "in_rev-vdW-DF2": {"copies_by_their_bonds": {"H to 1 Co; Si to 1 Co": 2, "H to 1 Si; Si to 2 Co and 3 Si": 2, "Si to 1 Si": 2, "H to 1 Co; Si to 1 Co and 1 Si": 2, "Si to 1 Co and 1 Si": 1, "H to 1 Co; Si to 2 Co and 3 Si": 1}, "bonds_to_the_slab_Å": {"H–Co": "1.53 to 1.56", "H–Si": "1.61 to 1.62", "Si–Co": "2.19 to 2.53", "Si–Si": "2.30 to 2.93"}, "to_the_nearest_other_copy_Å": "3.05 to 3.53", "contacts_of_bonding_length_between_copies": {"H–Si": 2}, "mean_bader_charge_e": -0.01, "work_function_eV": 4.68, "largest_move_of_a_slab_atom_Å": 0.38, "the_last_copy_is_bonded": "H to 1 Co; Si to 2 Co and 3 Si", "the_last_copy's_wavenumbers_cm-1": "217 235 343 552 569 606 821 973 1024 1710 1759 2158", "structure_Å": "Si 1.74 8.88 2.14; Si 2.15 5.29 1.38; Si 8.49 5.12 1.39; Si -0.45 3.68 2.67; Si 7.94 8.80 2.21; Si 2.29 1.70 2.04; Si 5.37 6.92 1.98; Si 5.63 3.43 2.56; Si 8.58 1.66 2.03; Si -1.03 7.89 1.35"}}, {"copies": 12, "per_nm²": 10.2, "each_further_copy_eV": {"rev-vdW-DF2": 1.91, "r²SCAN+rVV10": 1.99, "optB88-vdW": 2.13, "RPBE": 2.58, "range": "0.67 eV, 31% of their mean size (0.22 eV without RPBE)", "signs": "agree"}, "mean_of_all_copies_eV": {"rev-vdW-DF2": -0.1, "r²SCAN+rVV10": -0.19, "optB88-vdW": 0.02, "RPBE": 0.56}, "in_rev-vdW-DF2": {"copies_by_their_bonds": {"Si to 1 Co": 6, "H to 1 Si; Si to 2 Co and 3 Si": 6}, "bonds_to_the_slab_Å": {"H–Si": "1.55", "Si–Co": "2.30 to 2.65", "Si–Si": "2.70 to 2.73"}, "to_the_nearest_other_copy_Å": "2.57", "contacts_of_bonding_length_between_copies": {"Si–Si": 6}, "mean_bader_charge_e": -0.15, "work_function_eV": 5.49, "largest_move_of_a_slab_atom_Å": 0.13, "the_last_copy_is_bonded": "Si to 1 Co", "the_last_copy's_wavenumbers_cm-1": "147 170 232 417 527 562 865 903 943 2035 2107 2150", "structure_Å": "Si 1.95 2.88 2.67; Si 4.16 3.05 1.35; Si 10.41 3.05 1.36; Si 7.28 -0.08 1.35; Si 1.03 -0.08 1.35; Si 7.28 6.17 1.35; Si 8.20 9.13 2.67; Si 8.20 2.88 2.67; Si 5.08 -0.25 2.67; Si -1.17 6.01 2.67; Si 1.03 6.17 1.35; Si 5.08 6.01 2.67"}}], "denser_layers": "With 13 copies PET-MAD's relaxations left no such layer: a copy broke up (32 starts). DFT didn't try that count. So the last row is where the search ended, and a real layer may saturate before or after it.", "lower_structures": ["In rev-vdW-DF2, with 9 in the cell, a start in which a copy broke up ended 0.27 eV a cell lower, so that layer is at best metastable.", "In rev-vdW-DF2, with 12 in the cell, a start in which a copy broke up ended 2.38 eV a cell lower, so that layer is at best metastable."], "whether_the_methods_agree_on_further_copies": {"margin_eV": 0.05, "on_each_member's_sign": {"agree": 10, "disagree": 0}, "on_each_pair's_order": {"agree": 40, "disagree": 0, "too_close_to_tell": 5}}, "run_times": ["a search for a fragment's layers with the learned potential PET-MAD (168 atoms): 6,383 s on 16 vCPUs (AMD EPYC).", "anneals by molecular dynamics, and relaxations with a learned potential, and not DFT, 10 runs (100 to 144 atoms): 96 to 130 s each on one shared H100.", "relaxations with a learned potential, and not DFT, 10 runs (100 to 144 atoms): 1 to 2 s each on one shared H100.", "rev-vdW-DF2 relaxation of a slab in our DFT code, 40 runs (96 to 144 atoms): 26 to 269 s each on 16 vCPUs (AMD EPYC).", "rev-vdW-DF2 single point on a slab in our DFT code, with a search for lower electronic states, 12 runs (96 to 144 atoms): 18 to 819 s each on 16 vCPUs (AMD EPYC).", "r²SCAN+rVV10 single point on a slab in our DFT code, with a search for lower electronic states, 11 runs (96 to 144 atoms): 155 to 239 s each on 16 vCPUs (AMD EPYC).", "optB88-vdW single point on a slab in our DFT code, with a search for lower electronic states, 11 runs (96 to 144 atoms): 42 to 79 s each on 16 vCPUs (AMD EPYC).", "RPBE single point on a slab in our DFT code, with a search for lower electronic states, 11 runs (96 to 144 atoms): 36 to 63 s each on 16 vCPUs (AMD EPYC).", "rev-vdW-DF2 force constants of an adsorbate by finite differences in our DFT code, 10 runs (100 to 144 atoms): 354 to 519 s each on 16 vCPUs (AMD EPYC)."]}